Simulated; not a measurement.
{"formula": "TmAcWO6", "space_group": "P312", "property": "point defect", "of": {"defect": "Nb on W's site"}, "method": {"name": "r²SCAN supercell at one k-point, searched from several starting structures in PBEsol, relaxed in VASP, given its energies by single points in our DFT code, corrected for its size, and set against HSE06's band edges", "program": "VASP 6.6.1 for the supercells' structures, with our DFT code for their energies, our DFT code for the band edges and the permittivity, and pydefect 0.10.1 for the correction", "known_error": "Twenty-four acceptors' levels were 0.26 eV from measured ones on average, and mostly too deep, and localised holes were up to 0.8 eV too deep; formation energies were 0.5 eV off for Schottky and Frenkel pairs, nearly all in halides, and a like calculation of neutral oxygen vacancies was 0.8 eV off. All those tests but the oxygen vacancies' had VASP's energies for the supercells, and not our DFT code's. The cells weren't relaxed again in our DFT code, which would usually change the energies only slightly. A capture's relaxation and emission peak are more sensitive to that."}, "notes": ["Charges from +1 to −1 were calculated, in a supercell of 54 atoms whose images lie 9.5 Å apart. There, at one mean-value k-point, away from Γ, VASP relaxed nine defect structures with PBEsol, and then, with r²SCAN, the best at each charge that the defect held. A relaxation stops, often at its first step in the second functional, once it is predicted to gain under 4 meV more in the first or 8 meV in the second, and that gain is counted. One that runs out of steps may have up to 50 meV left. The size correction (after Kumagai and Oba) uses a static permittivity of 22 to 23 by axis.", "Where Nb has a partly filled d or f shell, its levels are less sure, since r²SCAN misplaces such a shell.", "The remaining notes are on the crystal's structure and ground state.", "Tm is calculated as trivalent, with its 4f electrons held in the core, so their moment and levels are left out. Its PAW file is pslibrary's, regenerated with an added f projector that was set by agreement with VASP.", "Tm's empty 4f level may really lie below the conduction band, and narrow the gap.", "The gap in r²SCAN is usually too narrow, unless a real 4f level lies inside it.", "The ground state's values with spin–orbit coupling are our DFT code's without it, plus the changes that VASP finds in r²SCAN, since our DFT code can't add it with our PAW files that hold 4f electrons in the core."], "caution": "Some of these results are doubtful; see the notes after them.", "values": {"host_band_gap_eV": 4.68, "stable_charges": [1, 0, -1], "transition_levels": [{"charges": "+1/0", "above_valence_band_eV": null, "below_conduction_band_eV": null}, {"charges": "0/-1", "above_valence_band_eV": null, "below_conduction_band_eV": null}], "formation_energy_with_fermi_level_at_valence_band_top_eV": {"+1": null, "0": 1.61, "-1": 2.7}, "formation_energy_with_fermi_level_in_mid_gap_eV": 0.36, "growth_for_these_energies": {"favours_the_defect": "most", "chemical_potentials_from_elements_at_0_K_eV": {"Nb": -8.33, "W": -7.17}, "in_equilibrium_with": ["the phases into which the crystal would decompose, in its place", "O₂ gas at 1000 K and 1 bar", "solid Ac₂W₂O₉ (structure by analogy)", "solid AcNbO₄ (structure by analogy)"]}, "unpaired_electrons": {"+1": null, "0": 1, "-1": 0}, "capture_of_a_carrier": {"charge_before": 0, "captures": "electron", "zero_phonon_line_eV": 3.59, "relaxation_energy_eV": 1.39, "mean_phonon_energy_meV": 41, "huang_rhys_factor": 33.7, "classical_barrier_to_nonradiative_capture_eV": 0.87, "emission_peak_if_radiative_eV": 2.2, "emission_width_at_300_K_eV": 0.69}}, "structure": {"cell": {"a": 5.498, "c": 5.224}, "sites": [["Tm", "1a", 0, 0, 0], ["Ac", "1d", "1/3", "2/3", 0.5], ["W", "1e", "2/3", "1/3", 0], ["O", "6l", 0.3692, 0.0546, 0.7906]], "relaxed_in": "r²SCAN", "starting_structure": "a calculated one from the Alexandria database"}, "ground_state": {"method": "r²SCAN", "program": "our DFT code", "energy_above_hull_meV_per_atom": 65, "magnetic_order_without_4f_moments": "none"}, "notes_on_the_results": {"notes": ["Aligned by the mean electrostatic potential, HSE06's valence-band top lies 0.70 eV below r²SCAN's, and its conduction-band bottom 0.42 eV above r²SCAN's, whose gap is 3.56 eV with the supercell's settings. These values leave out spin–orbit coupling, which narrows the ground state's gap by 0.13 eV. The 4f electrons of Tm are held in the core, so any band edge, level or trapping that they would bring is left out. Unless it is said below, a deep level stays put while those edges move, so its depth changes by that edge's shift.", "The formation energies and levels are from single points in our DFT code with r²SCAN, at the same k-point, on the structures that VASP relaxed: the perfect cell's and the defect's at charges of +1, 0 and −1, and also as the trapped hole distorts it. The elements' energies are our DFT code's too, as the chemical potentials are. The structures, the spins, the orbitals that decide which states count and the relaxation that follows a capture are VASP's. So are r²SCAN's own gap and band edges above, and the energy by which the perfect crystal traps a carrier, which therefore compares only roughly with the energies here. Our DFT code holds the 4f electrons of Tm in the core too, with an f projector that was set by agreement with VASP.", "At the level (0/−1) the hole is localised on a single O (one with 1 Ac, 1 Nb and 1 Tm neighbours). Its energy is taken from the orbital that it empties, in the distorted cell with that orbital filled, since r²SCAN would spread it out, and moves with the valence-band top from r²SCAN to HSE06.", "At a charge of −1, it has 6 O at 2.01 Å, where W had 6 O at 1.93 Å. At a charge of +1, it has 6 O at 1.88 to 2.23 Å, where W had 6 O at 1.93 Å, and lies 0.3 Å off the site, and 2 O atoms have moved 0.8 Å off their sites, and two O have formed a bond of 1.51 Å. At a charge of 0 the defect has the localised hole. 76% of its orbital is on one O, with 7% on another O nearby. The first O's bond to Nb, of 2.01 Å, lengthens by 0.22 Å, its bond to Tm, of 2.16 Å, lengthens by 0.11 Å, and its bond to Ac, of 2.46 Å, lengthens by 0.14 Å.", "These energies put the crystal 65 meV per atom above its competing phases of other formulas, so it is taken as level with them, which narrows the chemical potentials' range or fixes them.", "At a charge of 0 the defect can capture an electron from the conduction-band bottom, which frees 3.59 eV. The atoms then move, by 5.2 amu^½ Å in mass-weighted distance, and give 1.39 eV to phonons, so the emission peaks at 2.20 eV. Of that relaxation, 0.43 eV is the correction for the cell's size, mostly for the ions' polarisation beyond it. The motion and its forces are only those within the cell. By the forces that set off that motion, the phonons' mean energy is 41 meV, and so the Huang–Rhys factor is 34. That makes the band 0.56 eV wide at half its height in the cold, and 0.69 eV at 300 K. The two states' parabolas cross 0.87 eV up, which is the classical barrier to capture without light. Any error in HSE06's gap passes into these energies. Stiff modes rule the phonons' mean energy, so the Huang–Rhys factor is a lower bound. This isn't the light of a transition within Nb's own d or f shells, which wasn't calculated. The electron is taken from its band's edge, though by this method it first traps itself in this crystal, by 0.66 eV, which would lower the zero-phonon line by as much. In our tests in GaN, this method's emission peaks were 0.15 to 0.9 eV too low.", "By this method a hole also traps itself in the perfect crystal, by 0.78 eV, so no more than the rest of its depth binds it to the defect.", "O₂ is taken as no richer than at 1000 K and 1 bar, and all else is at 0 K. With the Fermi level less than 1.98 eV below the conduction-band bottom its energy is below zero, so it would form until it had pushed the Fermi level back. No growth is in equilibrium with so unstable a crystal. Its own atoms' chemical potentials are on average 0.07 eV higher than those that are used, and one element's may be many times that, which would shift the formation energies, but not the levels.", "The charge 0 is stable by only 0.02 eV, which is within this method's error, so it may not be stable at all. This Nb has no valence electron left to give once the defect's charge is −1, so at +1 the further holes are on the host's atoms. Only the nearest neighbours are listed, so longer bonds may be left out. In such a compound of W, HSE06's gap may be too wide as well as too narrow, and the levels' depths err with it. The edges' error also passes into the formation energies of charged states, and of those with a shallow or localised carrier.", "With two or more holes, this defect may have a lower structure than the search found, since two O atoms can then bond, and not every pair was tried. So the values that this is likeliest to change aren't given, and the others are for the structures that were found."]}, "run_times": {"this_property": ["Our DFT code, r²SCAN single point (9 atoms, 81 k-points): 8 s on 4 vCPUs (Intel Xeon).", "Our DFT code, r²SCAN single point, 5 runs (54 atoms, 1 k-point): from 10 s (charged cell) to 84 s (spin-polarised) on 16 vCPUs (Intel Xeon), summing to 3.6 min.", "Our DFT code, HSE06 single point with band energies (9 atoms, 4×4×4 k-mesh, bands at 1 k-point): 1.9 min on 16 vCPUs (Intel Xeon).", "Our DFT code, r²SCAN single point with band energies (9 atoms, 150 k-points, bands at 4 k-points): 15 s on 4 vCPUs (Intel Xeon).", "Our DFT code, r²SCAN single point with band energies (9 atoms, 150 k-points, bands at 16 k-points): 16 s on 16 vCPUs (Intel Xeon).", "Our DFT code, r²SCAN DFPT Γ-point phonons, permittivity and Born charges with their ground state (9 atoms, 81 k-points, 160-point k-mesh for the field's response in a reduced basis, 432-point k-mesh for the sum of the electric susceptibility): 3.6 min on 16 vCPUs (Intel Xeon).", "pydefect, finite-size charge corrections, 13 runs: 2 to 4 s each on 4 vCPUs (AMD EPYC), summing to 38 s.", "Its runs, timed or not, include those on the perfect crystal, and any on an element, but not those behind its hull of competing phases."]}}